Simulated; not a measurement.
{"formula": "WPd4Au", "space_group": "Pmmm", "property": "optical response and colour of a metal", "method": {"name": "r²SCAN", "program": "dft", "known_error": "In our tests on 21 metals, its reflectance near 633 nm missed the measured one by 4 percentage points in the median, but by 19 to 28 in copper, TiN and AuAl₂, and in an earlier test by 38 in VN."}, "notes": ["The spectrum is that of independent particles, without local fields or spin–orbit coupling. The free electrons' damping isn't calculated, but taken as 0.1 eV. The transitions between bands are smeared by 0.1 eV, and their lifetimes, which would smooth peaks and dips, are left out.", "A reflectance is a flat surface's at normal incidence, and the colour is that of its mirror reflection in daylight. They and ε are means over polarisations. The film is free-standing and has that mean ε, and the sunlight is AM1.5G. The sphere is far smaller than the wavelength, and a value for a range is a mean over photon energy. The dip is the lowest clear local minimum from 390 to 750 nm, and its place is only rough.", "The lowest plasmon is taken as the first energy at which ε₁ rises through zero with an ε₂ under 2, or under 5 if that zero is sharp. The strongest peak of energy loss can lie far higher. Over 8 eV ε₁ often grazes zero, so the plasmon can be many eV wide, and another zero could have counted. Its energy hasn't been tested against measurement."], "values": {"unscreened_plasma_energy_of_free_electrons_eV": 5.16, "least_unscreened_plasma_energy_over_polarisations_eV": 3.91, "polarisation_of_plasmon_and_onset": "along a", "lowest_plasmon_eV": 23.41, "interband_onset_eV": null, "reflectance_percent": {"450 nm": 62, "550 nm": 63, "633 nm": 64, "650 nm": 64}, "permittivity_at_633_nm": {"ε1": -4.3, "ε2": 31}, "dip_in_reflectance": {"wavelength_nm": 460, "reflectance_percent": 61}, "interband_ε2": {"0.5 eV": 56, "0.75 eV": 46, "1 eV": 47, "1.25 eV": 44, "1.5 eV": 42, "2 eV": 31, "3 eV": 21, "5 eV": 5.9}, "plasmonic_quality_−ε1/ε2_at_633_nm": 0.14, "colour_CIELAB": {"L*": 84, "a*": 0, "b*": 1, "C*": 1}, "sunlight_absorbed_by_an_opaque_piece_percent": 34, "daylight_through_a_10_nm_film_percent": 14, "width_of_hyperbolic_range_eV": 0.0, "absorption_of_a_small_sphere_in_water_um2_per_um3": {"400 to 700 nm": 10, "700 to 1350 nm": 3.3}, "mean_interband_ε2_from_800_to_2500_nm": 46}, "structure": {"cell": {"a": 2.784, "b": 3.987, "c": 8.268}, "sites": [["W", "1a", 0, 0, 0], ["Pd", "2q", 0, 0, 0.3205], ["Pd", "2t", 0.5, 0.5, 0.1598], ["Au", "1h", 0.5, 0.5, 0.5]], "relaxed_in": "r²SCAN", "starting_structure": "a calculated one from the Alexandria database"}, "ground_state": {"method": "r²SCAN", "program": "dft", "energy_above_hull_meV_per_atom": 20, "magnetic_order": "none"}, "notes_on_the_results": {"notes": ["The free electrons' plasma energy is 5.16 eV (6.5 along a, 4.8 along b and 3.9 along c). The plasmon is given for light polarised along a, where the crystal conducts best. That polarisation's ε₁ first rises through zero at 9.02 eV, but with an ε₂ of 2.1 that is too damped to count as a plasmon. With such a loss a zero counts only if its width is under a fifth of its energy, and this one's width is 3.88 eV. The lowest zero that is sharp, or has little loss, is the plasmon at 23.41 eV.", "For light polarised along a, the ε₂ of the transitions between bands is already over 1 at 0.3 eV, the lowest energy that is looked at, so no onset is given. A clear window, in which it stays under 1 just above the plasmon, is looked for only where the plasmon lies under 5 eV.", "At 633 nm, by axis, ε is −8.1 + 24i along a, 2.3 + 36i along b and −7.3 + 33i along c. Depending on the polarisation, it reflects 63% along a, 62% along b and 65% along c, a contrast of 4 points by the unrounded values.", "The absorption of a small sphere of it in water has no strong, clear peak between 0.5 and 5 eV, but rises to 91 μm² per μm³ by 5 eV. The sphere's plasmon needs ε₁ near −3.5 and a small ε₂.", "From 0.75 eV to 1.59 eV, ε₁ is negative for one polarisation and positive for another, and that is the widest of several such stretches. But to count as hyperbolic it has to be larger in size than ε₂ in both, and no such range is 0.05 eV wide. Within that stretch it comes nearest at 1.28 eV, where ε is −18 + 45i along a, −0.12 + 44i along b and 20 + 48i along c."]}, "run_times": {"this_property": ["r²SCAN single point with independent-particle optics (6 atoms, 640 k-points, 320-point k-mesh for the optics, 110 bands, k·p interpolation between the k-points): 1.9 min on 4 vCPUs (AMD EPYC)."]}}